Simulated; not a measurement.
{"formula": "MgGa2", "space_group": "Pbam", "property": "Bader charges", "method": {"name": "r²SCAN, with Bader's analysis of the density", "program": "our DFT code", "known_error": "In our tests on over 100 crystals, our DFT code's and VASP's mean charges of an element differed by 0.01 e in the median, and by about 0.3 e at most, in perchlorates, where our DFT code's match a calculation with all the electrons."}, "notes": ["Sites are numbered by element in the order of the structure's list, and are given only where an element's atoms differ by 0.05 e or more.", "A Bader charge is not an oxidation state: in a salt it's usually smaller, and in an alloy it also counts how the atoms share the space.", "Our own script averages the atoms' charges, and gives any maximum of the density on a bond between two like atoms of a non-metal or metalloid to those atoms.", "Electrons between the atoms, as in an electride, count as an atom's unless the density has a maximum there.", "The remaining notes are on the crystal's structure and ground state.", "A real form can lie above another if it is made at high pressure or temperature. DFT can also misrank two forms, as r²SCAN puts rutile above anatase, and hcp Co above bcc."], "structure": {"cell": {"a": 6.72, "b": 16.184, "c": 4.078}, "sites": [["Mg", "4g", 0.1767, 0.0773, 0], ["Mg", "4g", 0.2001, 0.7801, 0], ["Ga", "4g", 0.0995, 0.4332, 0], ["Ga", "4h", 0.026, 0.6585, 0.5], ["Ga", "4h", 0.0937, 0.1902, 0.5], ["Ga", "4h", 0.1426, 0.9371, 0.5]], "relaxed_in": "r²SCAN", "starting_structure": "a calculated one from the Materials Project"}, "values": {"mean_charges_e": {"Mg": 1.57, "Ga": -0.78}, "charges_of_unlike_sites_e": {"Ga1": -0.63, "Ga2": -0.43, "Ga3": -1.49, "Ga4": -0.58}, "mean_basin_volumes_Å3": {"Mg": 6.8, "Ga": 24.3}}, "ground_state": {"method": "r²SCAN", "program": "our DFT code", "energy_above_hull_meV_per_atom": 7, "magnetic_order": "none"}, "notes_on_the_results": {"notes": ["The remaining notes are on the crystal's structure and ground state.", "The crystal lies 7 meV per atom above another structure of this formula, a measured one (COD 1523559) in space group P6_3/mmc."]}, "run_times": {"this_property": ["Our DFT code, r²SCAN single point with Bader charges (24 atoms, 192 k-points): 27 s on 16 vCPUs (AMD EPYC)."]}}